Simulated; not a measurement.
{"formula": "LiBaP", "space_group": "P6_3/mmc", "property": "large polarons", "method": {"name": "r²SCAN+rVV10, by Fröhlich's model and Feynman's solution of it, from the band masses, the Born charges and the vibrations at Γ, with the response to a field in r²SCAN", "program": "dft", "known_error": "In our tests on six simple semiconductors and halides, the electrons' coupling lay within 20% of the value that follows from measurements in five (listed by Devreese, arXiv:cond-mat/0004497) and was half of it in CuCl (whose measured phonon we took from memory), and holes, edges of d or f bands and compounds of Pb, Bi or Po weren't tested."}, "notes": ["Masses are in electron masses, at the polar phonons' energy from each band edge, and α is the Fröhlich coupling. The model leaves out short-range forces, which can trap a carrier whatever its α.", "The remaining notes are on the crystal's structure and ground state.", "The gap in r²SCAN+rVV10 is typically 20 to 30% too narrow, by our tests."], "caution": "Some of these results are doubtful; see the notes after them.", "structure": {"cell": {"a": 4.501, "c": 8.673}, "sites": [["Li", "2c", "1/3", "2/3", 0.25], ["Ba", "2a", 0, 0, 0], ["P", "2d", "1/3", "2/3", 0.75]], "relaxed_in": "r²SCAN+rVV10", "starting_structure": "a calculated one from the Materials Project"}, "values": {"electron_frohlich_coupling": null, "electron_polaron_binding_meV": null, "electron_polaron_mass_m_e": null, "hole_frohlich_coupling": 1.28, "hole_polaron_binding_meV": 40, "hole_polaron_mass_m_e": 0.61, "mean_longitudinal_polar_phonon_meV": 31}, "ground_state": {"method": "r²SCAN+rVV10", "program": "dft", "energy_above_hull_meV_per_atom": 0, "magnetic_order": "none"}, "notes_on_the_results": {"notes": ["ε∞ is 7.47 and ε₀ is 23.4, and 1/ε∞ − 1/ε₀, as a mean over directions, is 0.0894. The longitudinal polar modes that screen most lie between 24 and 49 meV.", "Electrons, at M: the conductivity mass is 0.43, and α uses ⟨√m⟩² = 0.51. Summed over the polar modes, α is 1.36, and with a mean phonon of 31 meV the length √(ħ/2mω) is 15.7 Å. The polaron is bound by 42.4 meV, and its mass is 0.59. With the band's anisotropy, the coupling is taken to add to the polaron's mass as α = 1.63 would in a round band. By direction and band, the masses run from about 0.21 to 1.0 or more, so one mass stands for them only roughly. None of these numbers for the electrons counts as a value, since in r²SCAN+rVV10 another valley at Γ, or a flat stretch of the band, lies within 0.05 eV of their edge, and the model leaves that out.", "Holes, at Γ: the conductivity mass is 0.47, and α uses ⟨√m⟩² = 0.45, over 3 bands. Summed over the polar modes, α is 1.28, and with a mean phonon of 31 meV the length √(ħ/2mω) is 16.6 Å. The polaron is bound by 39.9 meV, and its mass is 0.61. By direction and band, the masses run from about 0.21 to 0.76 or more, so one mass stands for them only roughly.", "With so narrow a calculated gap, ε∞ and a light band's mass can be far off, and the polarons' values with them."]}, "run_times": {"this_property": ["r²SCAN+rVV10 finite-difference Γ-point phonons with their ground state (6 atoms, 196 k-points): 25 s on 16 vCPUs (AMD EPYC).", "r²SCAN DFPT permittivity and Born charges with their ground state (6 atoms, 196 k-points, further k-points of its own for the field's response): 26 s on 4 vCPUs (AMD EPYC).", "r²SCAN+rVV10 single point with band energies, 4 runs (6 atoms, 75 k-points): from 5 s (bands at 3 k-points) to 7 s (bands at 49 k-points) on 4 vCPUs (AMD EPYC), summing to 23 s.", "Together these used 9.9 vCPU-minutes."]}}